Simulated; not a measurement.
{"property": "binding energies and charge levels of a defect pair", "host": "zinc-blende InP", "formula": "InP", "space_group": "F-43m", "defect": "Be on a site of In next to a vacancy of In", "symbol": "Be_In–v_In", "method": "The defects' values and the gaps are calculated by DFT, and not measured. The main ones are the hybrid HSE06's, with r²SCAN's beside them where those were obtained. The program is the DFT code (and for some runs version 0.2.0), a plane-wave PAW code, at 420 eV, with one mean-value k-point in each supercell. In every functional the cell is held at r²SCAN's lattice, and the host's sites and the distances between them are r²SCAN's. At each charge r²SCAN relaxed many starts in the small cell (sites, bonds made or broken, spins and random moves), and the best of those in the main cell. HSE06 then relaxed the best few at the charges that might be stable, with further starts where a carrier might settle on one atom. In the main cell the lowest states' energies add r²SCAN's change from that k-point to a 2×2×2 mesh. Charged cells have Kumagai and Oba's correction (Phys. Rev. B 89, 195205), by our own code, with the static permittivity. Band edges are the perfect crystal's in the same functional, a hybrid's from a coarse mesh plus r²SCAN's change to a fine one, and they aren't shifted to the measured gap. As a check of the size, r²SCAN's lowest structures were relaxed again in the large cell. There is no spin–orbit coupling, dispersion term or vibrational energy. Each run's spin is collinear and fixed. Open shells with no net spin were tried only on dangling bonds in a covalent crystal, or where some moments had turned over by themselves. Holes on separate anions were mostly tried only with parallel spins, so their net spin is undecided.", "known_error": "Against 60 measured levels of pairs, most of them in Si and none a deep one in an oxide, this method's HSE06 missed by 0.09 eV on average and by at most 0.42, so close levels or spins may be in the wrong order, and 14 of the 60 came out metastable or at or beyond a band's edge. Against 18 measured binding energies HSE06 missed by 0.21 eV on average and by at most 0.74, nearly always binding too strongly. Other functionals' values weren't checked against measurements. Levels in wide-gap oxides and nitrides are probably less sure, since they move with the share of exact exchange. The large cell moved about 95% of r²SCAN's levels and bindings by 0.09 eV or less, though it tends to move a layered host's further. Searching 61 defects again, with three times the random moves, found a lower state in HSE06 for 5 of them, by 0.2 to 0.5 eV, and at 7 of 183 stable charges.", "definitions": "The two parts are nearest neighbours of their kinds of site, and an interstitial lies beside its partner or on an atom beside it. A binding energy is the separate parts' energy less the pair's, so it's positive where they attract. At a fixed charge the parts share it in the cheapest way that their counted states allow, which may leave a hole (h⁺) or an electron (e⁻) to the crystal. At a given Fermi level each has its own stable charge, and electrons come and go at that level. A neutral defect is the lowest of its neutral state and its charged ones with their carriers given to the crystal, at the band's edge or self-trapped. Each charge has the lowest sites, shape and spin that were found for it, so a level may join states on unlike sites. Levels are thermodynamic. Stable charges, structures and unlabelled values are HSE06's. A level at or just beyond an edge is of a localised state, and may lie inside the real gap, above all where HSE06's is too narrow. Another functional's values are for the same charges, from its own valence band, and may lie outside its own gap. They're left out where no such state was obtained in it, or its lowest isn't counted. A state isn't counted if a carrier has over 30% of its weight spread on the far half of the atoms, so shallow, hydrogen-like levels are missing, and such a donor or acceptor shows as charged across the gap. Nor is one in which the host breaks down at an extreme charge, by joining its anions with more holes than the parts bring or by further atoms leaving their sites, though most that have a milder charge's shape do count, as do most pairs with v_O at +2. Such states weren't searched in full. A state's energy is its cell's less the perfect cell's, with its electrons exchanged at the valence band's top and no reservoir for its atoms. Its nearest atoms are in Å from its middle. An atom's moment is the spin in its share of the cell, which can be a neighbour's dangling bond's. A small v is a vacancy.", "notes_with_values_in_HSE06_unless_they_name_another_method": ["Some of these results are doubtful; see the notes after them."], "band_gap_eV": {"HSE06": 1.35, "r2SCAN": 1.03}, "binding_energies": {"at_fixed_charge": [{"reaction": "Be_In(-1) + v_In(0) + h⁺ → Be_In–v_In(0)", "doubt": "Undecided, since in HSE06 it would move by -1.3 eV with the rearranged states that aren't counted.", "binding_eV": {"HSE06": 2.03}}, {"reaction": "Be_In(-1) + v_In(-2) → Be_In–v_In(-3)", "binding_eV": {"HSE06": -0.31, "r2SCAN": -0.3, "r2SCAN_in_the_large_cell": -0.3}}], "by_fermi_level_in_HSE06": [{"fermi_level": "the valence band's top", "reaction": "Be_In(-1) + v_In(0) → Be_In–v_In(0) + e⁻", "doubt": "Undecided, since in HSE06 it would move by -0.6 eV with the rearranged states that aren't counted.", "binding_eV": {"HSE06": 2.03}}, {"fermi_level": "mid-gap", "reaction": "Be_In(-1) + v_In(-2) → Be_In–v_In(0) + 3 e⁻", "doubt": "Undecided, since in HSE06 it would move by -0.5 eV with the rearranged states that aren't counted.", "binding_eV": {"HSE06": 1.27}}, {"fermi_level": "the conduction band's bottom", "reaction": "Be_In(-1) + v_In(-3) → Be_In–v_In(-3) + e⁻", "binding_eV": {"HSE06": -0.7}}], "between_neutral_defects_in_HSE06": {"binding_eV": {"HSE06": 2.03}, "with_their_carriers_in_the_crystal": ["Be_In(-1)"]}}, "stable_charges_in_HSE06": [0, -3], "charge_transition_levels": [{"transition": "(0/-3)", "above_valence_band_eV": {"HSE06": 1.2, "r2SCAN": 0.92, "r2SCAN_in_the_large_cell": 0.92}, "below_conduction_band_in_HSE06_eV": 0.15}], "levels_of_metastable_charges_between": [{"transition": "(-1/-2)", "above_valence_band_eV": {"HSE06": 0.75, "r2SCAN": 0.58}, "below_conduction_band_in_HSE06_eV": 0.6}, {"transition": "(-2/-3)", "above_valence_band_eV": {"HSE06": 1.0, "r2SCAN": 0.66}, "below_conduction_band_in_HSE06_eV": 0.35}], "parts_alone": {"Be_In": {"stable_charges_in_HSE06": [-1], "charge_transition_levels": []}, "v_In": {"stable_charges_in_HSE06": [0, -1, -2, -3], "charge_transition_levels": [{"transition": "(0/-1)", "above_valence_band_eV": {"HSE06": 0.62, "r2SCAN": 0.32, "r2SCAN_in_the_large_cell": 0.33}, "below_conduction_band_in_HSE06_eV": 0.73}, {"transition": "(-1/-2)", "above_valence_band_eV": {"HSE06": 0.64, "r2SCAN": 0.45, "r2SCAN_in_the_large_cell": 0.46}, "below_conduction_band_in_HSE06_eV": 0.71}, {"transition": "(-2/-3)", "above_valence_band_eV": {"HSE06": 0.96, "r2SCAN": 0.7, "r2SCAN_in_the_large_cell": 0.69}, "below_conduction_band_in_HSE06_eV": 0.39}]}}, "states": [{"method": "HSE06, with r²SCAN's change to the finer mesh in its energy", "charge": 0, "stable_for_fermi_levels_eV": [0.0, 1.2], "net_spin_μB": 0, "structure": "One P lies between the sites, with 3 P at 2.25 to 2.26 Å. One Be lies 0.62 Å from a 4-fold site of In, with 3 P at 2.16 Å. A 4-fold site of P is empty, 3.86 Å from the P and 3.18 Å from the Be. A 4-fold site of In is empty, 1.30 Å from the P and 4.72 Å from the Be. The two empty sites are 2.56 Å apart. Those two atoms are 5.78 Å apart. Of the host's other atoms, these have drawn together: In–In from 4.18 to 3.09 Å.", "energy_eV": {"HSE06": 11114.731}, "of_which_Kumagai_Oba_correction_eV": 0, "nearest_atoms": ["P 0.85 1.76 -1.76", "Be 0.43 -2.31 2.31", "In -2.82 -1.57 -0.61", "In -2.82 0.61 1.57", "P 1.44 -3.29 0.67", "P 1.44 -0.67 3.29", "P -1.21 -3.31 3.31", "P 1.51 -0.29 -2.39", "P 1.51 2.39 0.29", "P -1.22 2.41 -2.41", "In 0.11 3.99 -3.99", "In 3.08 3.99 -1.03", "In 3.08 1.03 -3.99"], "next_state_found": {"method": "HSE06", "higher_by_eV": {"HSE06": 0.47}, "net_spin_μB": 0, "structure": "One P lies between the sites, with 3 P at 2.25 to 2.28 Å. One Be lies on a 4-fold site of In, with 4 P at 2.21 to 2.39 Å. A 4-fold site of P is empty, 3.85 Å from the P and 4.86 Å from the Be. A 4-fold site of In is empty, 1.29 Å from the P and 4.13 Å from the Be. The two empty sites are 2.56 Å apart. Those two atoms are 4.22 Å apart. Of the host's other atoms, these have drawn together: In–In from 4.18 to 3.17 Å."}}, {"method": "HSE06, with r²SCAN's change to the finer mesh in its energy", "charge": -1, "stable_for_fermi_levels_eV": null, "net_spin_μB": 1, "structure": "One P lies between the sites, with 1 Be at 2.17 Å, 1 P at 2.25 Å and 2 In at 2.62 Å. One Be lies 0.30 Å from a 4-fold site of In, with 4 P at 2.17 to 2.25 Å. A 4-fold site of In is empty, 3.51 Å from the P and 4.19 Å from the Be. A 4-fold site of P is empty, 1.04 Å from the P and 2.74 Å from the Be. The two empty sites are 2.56 Å apart. Those two atoms are 2.17 Å apart. Of the host's other atoms, these have drawn apart: In–P from 2.56 to 3.81 Å. Its largest moments, in μB, are 0.77 on P.", "energy_eV": {"HSE06": 11116.581}, "of_which_Kumagai_Oba_correction_eV": 0.218}, {"method": "HSE06, with r²SCAN's change to the finer mesh in its energy", "charge": -2, "stable_for_fermi_levels_eV": null, "net_spin_μB": 0, "structure": "One P lies between the sites, with 1 Be at 2.16 Å, 1 P at 2.25 Å and 2 In at 2.62 Å. One Be lies 0.32 Å from a 4-fold site of In, with 4 P at 2.16 to 2.28 Å. A 4-fold site of In is empty, 3.52 Å from the P and 4.17 Å from the Be. A 4-fold site of P is empty, 1.06 Å from the P and 2.74 Å from the Be. The two empty sites are 2.56 Å apart. Those two atoms are 2.16 Å apart. Of the host's other atoms, these have drawn apart: In–P from 2.56 to 3.75 Å.", "energy_eV": {"HSE06": 11117.335}, "of_which_Kumagai_Oba_correction_eV": 0.6}, {"method": "HSE06, with r²SCAN's change to the finer mesh in its energy", "charge": -3, "stable_for_fermi_levels_eV": [1.2, 1.35], "net_spin_μB": 1, "structure": "One Be lies on a 4-fold site of In, with 4 P at 2.22 to 2.26 Å. A 4-fold site of In is empty, 4.25 Å from the Be. Its largest moments, in μB, are 0.79 on P.", "energy_eV": {"HSE06": 11118.337}, "of_which_Kumagai_Oba_correction_eV": 1.117, "nearest_atoms": ["Be 0.02 -1.50 1.50", "P -1.44 -0.32 0.32", "P 1.30 -2.75 0.13", "P 1.30 -0.13 2.75", "P 1.26 2.81 -0.18", "P 1.26 0.17 -2.81", "P -1.34 -2.78 2.78", "P -1.34 2.81 -2.81"]}, {"method": "HSE06, with r²SCAN's change to the finer mesh in its energy", "charge": -4, "stable_for_fermi_levels_eV": null, "net_spin_μB": 0, "structure": "One Be lies on a 4-fold site of In, with 4 P at 2.18 to 2.30 Å. A 4-fold site of In is empty, 4.16 Å from the Be.", "energy_eV": {"HSE06": 11119.904}, "of_which_Kumagai_Oba_correction_eV": 1.843}], "search": {"charges_tried": [-6, -5, -4, -3, -2, -1, 0, 1, 2], "r2SCAN_relaxations_in_the_small_cell": 434, "r2SCAN_relaxations_in_the_main_cell": 98, "HSE06_relaxations": 17}, "host_crystal": {"lattice": "relaxed in r²SCAN", "primitive_cell_Å": ["2.9536 -2.9536 0.0000", "-2.9536 0.0000 -2.9536", "2.9536 2.9536 0.0000"], "atoms_Å": ["In 0.0000 0.0000 0.0000", "P 1.4768 -1.4768 -1.4768"], "static_permittivity_in_r2SCAN_xx_yy_zz": [12.7, 12.7, 12.7], "supercells": {"small": {"atoms": 64, "nearest_image_Å": 11.8}, "main": {"atoms": 216, "nearest_image_Å": 17.7, "matrix": [[-3, -6, -3], [-3, 0, 3], [-3, 0, -3]], "k_point": [0.23, -0.23, -0.25]}, "large": {"atoms": 512, "nearest_image_Å": 23.6}}}, "notes_on_the_results": {"notes_with_values_in_HSE06_unless_they_name_another_method": ["Be_In–v_In(0) is metastable: in r²SCAN the same atoms are 0.75 eV lower as another defect, which isn't counted and wasn't itself searched. There: One P lies on a 4-fold site of In, with 3 P at 2.27 Å. One Be lies 0.60 Å from a 4-fold site of In, with 3 P at 2.16 Å. A 4-fold site of P is empty, 2.61 Å from the P and 3.15 Å from the Be. Those two atoms are 4.73 Å apart. Of the host's other atoms, these have drawn together: In–In from 4.18 to 3.06 Å.", "Be_In–v_In(0) has more of the host's atoms off their sites than at -4, so its further carriers may be held by the rearranged host as much as by the defect.", "In r²SCAN, at some Fermi levels, the atoms of Be_In–v_In are lower as another defect of charge +2, which isn't counted. There: One P lies on a 4-fold site of In, with 3 P at 2.27 Å. One Be lies 0.62 Å from a 4-fold site of In, with 3 P at 2.16 Å. A 4-fold site of P is empty, 2.56 Å from the P and 3.17 Å from the Be. Those two atoms are 4.73 Å apart.", "Be_In–v_In(+2) has a state in which atoms of the host have joined or left their sites to take the further holes, which isn't counted. It would lie under the less positive charges for a Fermi level below 0.31 eV.", "v_In(0) is metastable: in r²SCAN the same atoms are 0.75 eV lower as another defect, which isn't counted and wasn't itself searched. There: One P lies on a 4-fold site of In, with 3 P at 2.27 to 2.28 Å. A 4-fold site of P is empty, 2.61 Å from the P. Of the host's other atoms, these have drawn together: In–In from 4.18 to 3.20 Å and In–In from 4.18 to 3.20 Å. Its largest moments, in μB, are 0.21 on In and 0.21 on In.", "v_In(0) has more of the host's atoms off their sites than at -3, so its further carriers may be held by the rearranged host as much as by the defect.", "v_In(-1) has another spin within 0.1 eV, so its spin is undecided.", "In r²SCAN, at some Fermi levels, the atoms of v_In are lower as another defect of charge +1, which isn't counted. There: One P lies on a 4-fold site of In, with 3 P at 2.27 Å. A 4-fold site of P is empty, 2.64 Å from the P.", "v_In(+1) has a state in which atoms of the host have joined or left their sites to take the further holes, which isn't counted. It would lie under the less positive charges for a Fermi level below 0.85 eV."]}, "run_times": ["search of many r²SCAN relaxations, four at a time, in the small cell, 14 runs (63 to 64 atoms): 838 to 2,207 s each on 16 vCPUs (AMD EPYC).", "r²SCAN relaxation, in the main cell, 100 runs: 4 to 22 s each on one H100.", "HSE06 band edges, in the primitive cell (2 atoms): 10 s on 32 vCPUs (AMD EPYC).", "r²SCAN band edges, in the primitive cell, 2 runs (2 atoms): 5 to 24 s each on 32 vCPUs (AMD EPYC).", "HSE06 relaxation, in the main cell, 18 runs: 12 to 61 s each on one H100.", "r²SCAN single point, in the main cell on 2×2×2 k-points, 25 runs: 8 to 17 s each on one H100.", "r²SCAN single point, in the main cell, 8 runs: 4 to 7 s each on one H100.", "r²SCAN relaxation, in the large cell, 4 runs: 12 to 36 s each on one H100."]}